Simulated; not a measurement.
{"formula": "La[B(OH)4](SO4)·H2O", "space_group": "P-1", "property": "electric field gradients and quadrupole couplings", "method": {"name": "r²SCAN+rVV10", "program": "dft", "known_error": "In our tests on 74 crystals, 83 quadrupole couplings of various elements lay typically 10% from the measured ones, and within 25% four times in five, though small ones can be far off."}, "notes": ["The gradients are for atoms at rest. Vzz is the tensor's principal value of largest size. A coupling is the size of eQVzz/h, for the isotope's tabulated quadrupole moment Q (Stone, IAEA, INDC(NDS)-0833, 2021). A site's number counts its element's sites in the structure's order.", "Our tests had no ²H. Where water or a CH₃, NH₃ or NH₄ group turns, a measured coupling is an average, and can be far smaller.", "The remaining notes are on the crystal's structure and ground state.", "The gap in r²SCAN+rVV10 is typically 20 to 30% too narrow, by our tests."], "caution": "Some of these results are doubtful; see the notes after them.", "structure": {"cell": {"a": 6.281, "b": 6.808, "c": 8.569, "alpha": 81.69, "beta": 77.11, "gamma": 87.08}, "sites": [["La", "2i", 0.099, 0.1916, 0.2678], ["H", "2i", 0.0193, 0.7483, 0.0723], ["H", "2i", 0.162, 0.4118, 0.8989], ["H", "2i", 0.2857, 0.0685, 0.803], ["H", "2i", 0.3541, 0.5207, 0.6867], ["H", "2i", 0.4396, 0.7784, 0.9885], ["H", "2i", 0.4634, 0.1869, 0.489], ["B", "2i", 0.3998, 0.7857, 0.7563], ["S", "2i", 0.2376, 0.7224, 0.3159], ["O", "2i", 0.0965, 0.8348, 0.4399], ["O", "2i", 0.1072, 0.2872, 0.9653], ["O", "2i", 0.1321, 0.5372, 0.3106], ["O", "2i", 0.2342, 0.9455, 0.7827], ["O", "2i", 0.246, 0.8556, 0.1592], ["O", "2i", 0.2636, 0.6193, 0.7445], ["O", "2i", 0.4255, 0.1712, 0.3877], ["O", "2i", 0.4561, 0.6891, 0.349], ["O", "2i", 0.4789, 0.2547, 0.1153]], "relaxed_in": "r²SCAN+rVV10", "starting_structure": "a calculated one from the Open Quantum Materials Database"}, "values": {"sites": {"La": {"Vzz_1e21_V_per_m2": -10.6, "asymmetry": 0.5, "isotope": "139La", "quadrupole_coupling_size_MHz": 53.0, "highest_NQR_line_MHz": 11.1}, "H1": {"Vzz_1e21_V_per_m2": 3.75, "asymmetry": 0.11, "isotope": "2H", "quadrupole_coupling_size_MHz": 0.259, "highest_NQR_line_MHz": 0.202}, "H2": {"Vzz_1e21_V_per_m2": 3.38, "asymmetry": 0.12, "isotope": "2H", "quadrupole_coupling_size_MHz": 0.233, "highest_NQR_line_MHz": 0.182}, "H3": {"Vzz_1e21_V_per_m2": 4.19, "asymmetry": 0.09, "isotope": "2H", "quadrupole_coupling_size_MHz": 0.29, "highest_NQR_line_MHz": 0.224}, "H4": {"Vzz_1e21_V_per_m2": 3.67, "asymmetry": 0.09, "isotope": "2H", "quadrupole_coupling_size_MHz": 0.254, "highest_NQR_line_MHz": 0.196}, "H5": {"Vzz_1e21_V_per_m2": 3.72, "asymmetry": 0.09, "isotope": "2H", "quadrupole_coupling_size_MHz": 0.257, "highest_NQR_line_MHz": 0.198}, "H6": {"Vzz_1e21_V_per_m2": 3.85, "asymmetry": 0.09, "isotope": "2H", "quadrupole_coupling_size_MHz": 0.266, "highest_NQR_line_MHz": 0.206}, "B": {"Vzz_1e21_V_per_m2": -0.25, "asymmetry": 0.16, "Vzz_axis": "at 37° to its shortest bond (to O)", "isotope": "11B", "quadrupole_coupling_size_MHz": 0.241, "highest_NQR_line_MHz": 0.121}, "S": {"Vzz_1e21_V_per_m2": -1.61, "asymmetry": 0.85, "isotope": "33S", "quadrupole_coupling_size_MHz": 2.7, "highest_NQR_line_MHz": 1.5}, "O1": {"Vzz_1e21_V_per_m2": 13.4, "asymmetry": 0.19, "isotope": "17O", "quadrupole_coupling_size_MHz": 8.3, "highest_NQR_line_MHz": 2.47}, "O2": {"Vzz_1e21_V_per_m2": -13.5, "asymmetry": 0.83, "isotope": "17O", "quadrupole_coupling_size_MHz": 8.36, "highest_NQR_line_MHz": 2.27}, "O3": {"Vzz_1e21_V_per_m2": 13.4, "asymmetry": 0.1, "isotope": "17O", "quadrupole_coupling_size_MHz": 8.28, "highest_NQR_line_MHz": 2.48}, "O4": {"Vzz_1e21_V_per_m2": 12.6, "asymmetry": 0.79, "isotope": "17O", "quadrupole_coupling_size_MHz": 7.77, "highest_NQR_line_MHz": 2.13}, "O5": {"Vzz_1e21_V_per_m2": 12.9, "asymmetry": 0.14, "isotope": "17O", "quadrupole_coupling_size_MHz": 8.0, "highest_NQR_line_MHz": 2.39}, "O6": {"Vzz_1e21_V_per_m2": 10.9, "asymmetry": 0.83, "isotope": "17O", "quadrupole_coupling_size_MHz": 6.73, "highest_NQR_line_MHz": 1.83}, "O7": {"Vzz_1e21_V_per_m2": 11.8, "asymmetry": 0.82, "isotope": "17O", "quadrupole_coupling_size_MHz": 7.33, "highest_NQR_line_MHz": 2.0}, "O8": {"Vzz_1e21_V_per_m2": 13.2, "asymmetry": 0.06, "isotope": "17O", "quadrupole_coupling_size_MHz": 8.19, "highest_NQR_line_MHz": 2.45}, "O9": {"Vzz_1e21_V_per_m2": 11.3, "asymmetry": 0.8, "isotope": "17O", "quadrupole_coupling_size_MHz": 7.02, "highest_NQR_line_MHz": 1.92}}}, "ground_state": {"method": "r²SCAN+rVV10", "program": "dft", "energy_above_hull_meV_per_atom": 0, "magnetic_order": "none"}, "notes_on_the_results": {"notes": ["By Löwdin's projections, B's p orbital along the axis of Vzz holds 0.58 electrons, and the two across it 0.58 each on average. These counts move charge from anions to cations, so they compare only between sites with like neighbours, and to about 0.03 electron. In our tests an imbalance of under 0.2 electron followed the gradient poorly.", "Where the asymmetry is near 1, Vzz's sign and axis say little."]}, "run_times": {"this_property": ["r²SCAN+rVV10 single point with electric field gradients (36 atoms, 120 k-points): 16 s on 16 vCPUs (AMD EPYC).", "r²SCAN+rVV10 single point (36 atoms, 120 k-points): 25 s on 16 vCPUs (AMD EPYC).", "Together these used 11 vCPU-minutes."]}}